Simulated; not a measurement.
{"formula": "KLi6RuO6", "space_group": "R-3m", "property": "electric field gradients and quadrupole couplings", "method": {"name": "r²SCAN", "program": "dft", "known_error": "In our tests on 74 crystals, none a known magnet or with a U, 83 quadrupole couplings lay typically 10% from the measured ones, but small ones can be far off, and in four salts with nearly degenerate d orbitals Fe's Mössbauer splittings were mostly 1.6 to 3 times too large."}, "notes": ["The gradients are for atoms at rest. Vzz is the tensor's principal value of largest size. A coupling is the size of eQVzz/h, for the isotope's tabulated quadrupole moment Q (Stone, IAEA, INDC(NDS)-0833, 2021).", "The gradients are those of the magnetic state, whose order, uneven filling of the orbitals or slight distortion can give a site a gradient or an asymmetry that the structure's symmetry forbids. Where it makes a site's atoms differ, the largest is given. An NQR line leaves out the hyperfine field of that order, which would split it.", "The remaining notes are on the crystal's structure and ground state.", "r²SCAN can choose the wrong magnetic order, or give one to a crystal that really has none."], "caution": "The crystal's structure or ground state is in some doubt; see the notes after the results.", "values": {"sites": {"K": {"Vzz_1e21_V_per_m2": -2.51, "asymmetry": 0.0, "isotope": "39K", "quadrupole_coupling_size_MHz": 3.65, "highest_NQR_line_MHz": 1.83}, "Li": {"Vzz_1e21_V_per_m2": 0.21, "asymmetry": 0.41, "Vzz_axis": "at 61° to its shortest bond (to O)", "isotope": "7Li", "quadrupole_coupling_size_MHz": 0.198, "highest_NQR_line_MHz": 0.102}, "Ru": {"Vzz_1e21_V_per_m2": 1.53, "asymmetry": 0.0, "isotope": "101Ru", "quadrupole_coupling_size_MHz": 17.0, "highest_NQR_line_MHz": 5.1}, "O": {"Vzz_1e21_V_per_m2": 6.75, "asymmetry": 0.19, "isotope": "17O", "quadrupole_coupling_size_MHz": 4.18, "highest_NQR_line_MHz": 1.25}}}, "structure": {"cell": {"a": 8.136, "c": 7.091}, "sites": [["K", "3a", 0, 0, 0], ["Li", "18g", 0.3395, 0, 0.5], ["Ru", "3b", 0, 0, 0.5], ["O", "18h", 0.1172, 0.8828, 0.6555]], "relaxed_in": "r²SCAN", "starting_structure": "a calculated one from the Open Quantum Materials Database"}, "ground_state": {"method": "r²SCAN", "program": "dft", "energy_above_hull_meV_per_atom": 0, "magnetic_order": "antiferromagnetic"}, "notes_on_the_results": {"notes": ["The remaining notes are on the crystal's structure and ground state.", "Without a U, the gap in r²SCAN of a compound with moments on an open d shell can be several times too narrow.", "The ground state leaves out spin–orbit coupling, which is strong on Ru, and can change or remove the moments, and with them the order and any gap."]}, "run_times": {"this_property": ["r²SCAN single point with electric field gradients (28 atoms, 175 k-points, spin-polarised): 17 s on 16 vCPUs (Intel Xeon)."]}}